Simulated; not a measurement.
{"formula": "Eu3As2S8", "space_group": "R-3c", "property": "magnetic ordering temperature, exchange couplings and magnons", "method": {"name": "r²SCAN+U (U = 5.4 eV on Eu) linear response, with a classical Monte Carlo", "program": "The DFT code and UppASD 6.0.2", "known_error": "It gave 0.5 to 2.9 times the measured one, and came within a quarter for none."}, "notes": ["These values belong to the calculated collinear order, which may well not be the real one, and another order would have others.", "The spins are turned slightly, with all the electrons free to relax, and the energy is mapped on E = −Σ J e·e over pairs of unit vectors, so a positive J favours parallel spins.", "The model leaves out anisotropy, which can hold a collinear order against a small gain.", "The Curie–Weiss temperature is much rougher than an ordering temperature, and can have the wrong sign where couplings compete.", "A coupling's neighbours are the number of such pairs that an atom of its first site has, on average.", "With the same couplings, quantum spins S would have mean-field and Curie–Weiss temperatures (S + 1)/S times as large as these classical ones.", "The model leaves out the spins' dipolar energy, which matters where they order at a few kelvin.", "With a U the couplings and magnons may still be too strong. Classical spins order too low, which can hide that in the temperature.", "The remaining notes are on the crystal's structure and ground state.", "r²SCAN can make the volume of a compound of divalent Eu 5% too small.", "r²SCAN puts europium's filled 4f states too high, so the real gap may be much wider than r²SCAN's.", "r²SCAN+rVV10 can choose the wrong magnetic order, or give one to a crystal that really has none."], "caution": "Some of these results are doubtful; see the notes after them.", "structure": {"cell": {"a": 9.078, "c": 27.301}, "sites": [["Eu", "18e", 0.3216, 0, 0.25], ["As", "12c", 0, 0, 0.1599], ["S", "12c", 0, 0, 0.0788], ["S", "36f", 0.0369, 0.2435, 0.6858]], "relaxed_in": "r²SCAN+rVV10", "starting_structure": "a measured one from the Crystallography Open Database"}, "values": {"neel_temperature_K": null, "mean_field_temperature_K": null, "curie_weiss_temperature_K": 0.41, "model_keeps_the_order": false, "magnon_bandwidth_meV": null, "mean_spins_with_what_they_induce_μB": {"Eu": 7.0}, "chief_couplings": [{"pair": "Eu–Eu", "distance_Å": 5.06, "neighbours": 2, "spins": "parallel", "J_meV": 0.1}, {"pair": "Eu–Eu", "distance_Å": 5.34, "neighbours": 4, "spins": "parallel", "J_meV": 0.02}, {"pair": "Eu–Eu", "distance_Å": 5.41, "neighbours": 2, "spins": "opposed", "J_meV": 0.12}, {"pair": "Eu–Eu", "distance_Å": 7.53, "neighbours": 4, "spins": "opposed", "J_meV": -0.06}, {"pair": "Eu–Eu", "distance_Å": 9.08, "neighbours": 2, "spins": "opposed", "J_meV": -0.04}, {"pair": "Eu–Eu", "distance_Å": 9.08, "neighbours": 6, "spins": "parallel", "J_meV": 0.0}, {"pair": "Eu–Eu", "distance_Å": 9.1, "neighbours": 2, "spins": "parallel", "J_meV": -0.03}]}, "ground_state": {"method": "r²SCAN+rVV10", "program": "dft", "energy_above_hull_meV_per_atom": 39, "magnetic_order": "antiferromagnetic", "kind_of_order_is_decided_in_this_method": false}, "notes_on_the_results": {"notes": ["Europium's couplings are weak, so they can be sensitive to the PAW data, to the U, and to the orbitals on which that acts, which here are orthogonalised pseudo-atomic ones.", "In this calculation it is an insulator.", "All of one atom's couplings add up to: Eu +0.32 meV. In such a sum each counts as positive where it favours this order. The model fades them out between 7 and 14 Å, and each sum is of the faded ones, though the chief couplings are given whole. In the model, parallel spins lie 0.10 meV per spin above this order, with the structure held.", "Cooled in UppASD, the model ends in a spiral or canted state, 0.01 meV per spin below this order. That gain is 4.5% of the cooled state's energy. In that state the Eu–Eu pairs at 5.41 Å that are opposed in this order have a mean cosine of −0.62, and the Eu–Eu pairs at 7.53 Å that are opposed in this order have a mean cosine of −0.62.", "In a classical Monte Carlo (UppASD) the cooled state orders at 0.44 K, against 1.3 K in mean field. Since that state isn't the collinear order that was calculated, neither of its temperatures is given as a value. Couplings from small turns may not hold so far from the calculated order, so they suggest only that turning some spins would lower it. The order's stiffness depends on distant couplings, which fade out of the model between 7 and 14 Å, so the Monte Carlo's figure is rough.", "The response is on a k-mesh of 50 points, with a smearing of 0.05 eV.", "The remaining notes are on the crystal's structure and ground state.", "Its volume ends 5% smaller than in the measured structure from which it began, which is beyond the usual error.", "The magnetic order is undecided, since the lowest states are too close to rank with confidence.", "The gap depends on the order: in r²SCAN+rVV10 and on the same k-points, another state, with a net moment of 7.0 μB per formula unit, has a gap that is 0.07 eV narrower."]}, "run_times": {"this_property": ["r²SCAN+U single point (26 atoms, 25 k-points, spin-polarised, light settings): 38 s on 4 vCPUs (AMD EPYC).", "r²SCAN+U single point with exchange couplings (26 atoms, 50 k-points, spin-polarised): 10 min on 16 vCPUs (Intel Xeon).", "UppASD, classical Heisenberg Monte Carlo temperature scan with the model's ground state (6 spins and 360 couplings per cell, supercells of some thousands of spins): 1.7 min on 2 vCPUs (AMD EPYC).", "Together these used 2.8 vCPU-hours."]}}